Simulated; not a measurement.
{"formula": "NiTeSe2", "space_group": "R-3m", "property": "altermagnetism and spin splitting", "method": {"name": "r²SCAN", "program": "dft", "known_error": "Its classing of a given order agreed with a second analysis for all 137 antiferromagnets in our tests, so it is as sure as the calculated order and structure."}, "notes": ["The values leave out spin–orbit coupling.", "The remaining notes are on the crystal's structure and ground state.", "Without a U, r²SCAN can turn an insulating sulfide or selenide with moments into a metal, as r²SCAN did GaV₄S₈ in our tests, though most such metals had no gap in HSE06 either.", "r²SCAN can give a metal moments that are too large, or that the real one lacks, and can choose the wrong order."], "caution": "The crystal's structure or ground state is in some doubt; see the notes after the results.", "structure": {"cell": {"a": 3.598, "c": 24.223}, "sites": [["Ni", "3a", 0, 0, 0], ["Te", "3b", 0, 0, 0.5], ["Se", "6c", 0, 0, 0.3854]], "relaxed_in": "r²SCAN", "starting_structure": "a calculated one from the Alexandria database"}, "values": {"is_altermagnet": false, "largest_spin_moment_within_a_sphere_μB": 0.71}, "ground_state": {"method": "r²SCAN", "program": "dft", "energy_above_hull_meV_per_atom": 87, "magnetic_order": "antiferromagnetic"}, "notes_on_the_results": {"notes": ["In the calculated order, spins are parallel out to 7.20 Å, and opposed in all of the Ni–Ni pairs at 8.34 Å and in all at 9.08 Å. The real crystal's pattern can be another.", "It isn't an altermagnet, since a translation takes one spin's atoms to the other's, which makes the two spins' bands the same at every k-point. None of the orders that were searched is one.", "The remaining notes are on the crystal's structure and ground state.", "The Ni ions lie on a symmetry axis and, by a rough count from the net moment, may have their d level partly filled. Uniform strains that split it led to no clearly lower state, but no run started from a Jahn–Teller distortion that alternates from ion to ion. So r²SCAN could have missed a gap that needs such a distortion, or an order of the orbitals or charges."]}}